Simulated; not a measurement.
{"formula": "Sc2FeAl", "space_group": "P4/mmm", "property": "Bader charges", "method": {"name": "r²SCAN, with Bader's analysis of the density", "program": "our DFT code", "known_error": "In our tests on over 100 crystals, our DFT code's and VASP's mean charges of an element differed by 0.01 e in the median, and by about 0.3 e at most, in perchlorates, where our DFT code's match a calculation with all the electrons."}, "notes": ["A Bader charge is not an oxidation state: in a salt it's usually smaller, and in an alloy it also counts how the atoms share the space.", "Our own script averages the atoms' charges, and gives any maximum of the density on a bond between two like atoms of a non-metal or metalloid to those atoms.", "Electrons between the atoms, as in an electride, count as an atom's unless the density has a maximum there.", "The remaining notes are on the crystal's structure and ground state.", "r²SCAN puts the magnetic metals Cr, Fe and Co too low in energy beside many of their compounds, so one that has been made can seem unstable, most of all where that element is among its competing phases.", "r²SCAN can give a metal moments that are too large, or that the real one lacks, and can choose the wrong order."], "caution": "The crystal's structure or ground state is in some doubt; see the notes after the results.", "values": {"mean_charges_e": {"Sc": 1.35, "Fe": -1.51, "Al": -1.2}, "mean_basin_volumes_Å3": {"Sc": 11.9, "Fe": 22.6, "Al": 26.0}}, "structure": {"cell": {"a": 3.265, "c": 6.788}, "sites": [["Sc", "2g", 0, 0, 0.2259], ["Fe", "1c", 0.5, 0.5, 0], ["Al", "1d", 0.5, 0.5, 0.5]], "relaxed_in": "r²SCAN", "starting_structure": "a calculated one from the Alexandria database"}, "ground_state": {"method": "r²SCAN", "program": "our DFT code", "energy_above_hull_meV_per_atom": 78, "magnetic_order": "antiferromagnetic", "kind_of_order_is_decided_in_this_method": false}, "notes_on_the_results": {"notes": ["The remaining notes are on the crystal's structure and ground state.", "Learned potentials relaxed some other structures of this formula and put them higher, and DFT didn't calculate them, so one may still be lower.", "The magnetic order is undecided, since the lowest states are too close to rank with confidence.", "Against the structure on which the magnetic orders were first compared, the lowest one's relaxation strains the crystal by up to 2.4%."]}, "run_times": {"this_property": ["Our DFT code, r²SCAN single point with Bader charges (8 atoms, 1,452 k-points, spin-polarised): 37 s on 16 vCPUs (AMD EPYC)."]}}